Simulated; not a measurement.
{"formula": "Y3CuZn2", "space_group": "Cmmm", "property": "orbital make-up of the electronic states", "method": {"name": "r²SCAN, with Löwdin's projections of the states", "program": "our DFT code", "known_error": "In our tests on 61 crystals, our DFT code and VASP agreed within 0.05 eV on a centre and 1 point on a share nine times in ten, but another choice of orbitals often changes a share by 10 to 60% of itself, and typically moves a centre by 0.1 eV, or by 0.3 for an early metal's d and 0.7 for a metal's p."}, "notes": ["Our DFT code projects the states on free atoms' orbitals, made orthogonal by Löwdin's method, and our own script averages over energy, so counts and shares are approximate.", "A shell's centre is the mean energy of the middle 80% of its filled states, over all its element's atoms, and its marks are the means around their 10% and 90% points. Its count includes its share of the bonds, so a formally empty shell has one too.", "In our tests against measurement (in arXiv:1505.05245 and arXiv:2007.11150), r²SCAN put the d states of Zn and Cd 1.6 to 3.2 eV too high.", "Energies are from the Fermi level, and states are counted down to −12 eV, or −17 for Y 4d and Zn 3d. A shell may have gaps between its marks, so its centre is a mean and needn't be a level. Weight in a distant band can pull a mark far out, and the centre too.", "Densities of states are of both spins, and are converged to about 5%, except beside narrow peaks and in dips. Those at the Fermi level are averaged over about 0.1 eV, so beside a steep edge they take in its tail.", "The rest of the states lies in shells that aren't named, such as most elements' outer s, or in no orbital, as between the atoms. Most metals' empty p shells aren't projected on, so their neighbours' counts and shares take in part of that weight.", "The d shell of Y is wide enough to take in part of the neighbours' states, so its weight in the filled states and at the Fermi level can be too high."], "structure": {"cell": {"a": 5.006, "b": 14.984, "c": 3.52}, "sites": [["Y", "2a", 0, 0, 0], ["Y", "4i", 0, 0.3379, 0], ["Cu", "2c", 0.5, 0, 0.5], ["Zn", "4j", 0, 0.1712, 0.5]], "relaxed_in": "r²SCAN", "starting_structure": "a calculated one from the Alexandria database"}, "values": {"filled_shells": {"Y 4d": {"electrons_per_atom": 2.4, "centre_eV": -1.85, "lower_mark_eV": -4.5, "upper_mark_eV": -0.3}, "Cu 3d": {"electrons_per_atom": 9.7, "centre_eV": -3.14, "lower_mark_eV": -3.4, "upper_mark_eV": -2.8}, "Zn 3d": {"electrons_per_atom": 9.9, "centre_eV": -7.26, "lower_mark_eV": -7.3, "upper_mark_eV": -7.2}}, "states_at_the_fermi_level_per_eV_per_atom": 0.79, "mean_states_per_eV_per_atom_in_ranges_from_the_fermi_level": {"−1.5 to 0 eV": 0.66, "−0.3 to 0 eV": 0.65, "0 to 0.3 eV": 0.84, "0 to 1.5 eV": 0.68}, "shares_at_the_fermi_level_percent": {"Y 4d": 68, "Cu 3d": 2, "Zn 3d": 1, "the rest": 30}, "states_at_the_fermi_level_per_eV_per_atom_of_its_element": {"Y 4d": 1.07, "Cu 3d": 0.1, "Zn 3d": 0.017}}, "ground_state": {"method": "r²SCAN", "program": "our DFT code", "energy_above_hull_meV_per_atom": 11, "magnetic_order": "none"}, "notes_on_the_results": {"notes": ["Within 1.5 eV of the Fermi level the density of states, per eV and atom and averaged over about 0.1 eV, is highest (1.14) at the upper end of that range. Within 1.5 eV of the Fermi level it is lowest (0.14) at +0.95 eV."]}, "run_times": {"this_property": ["Our DFT code, r²SCAN single point with density of states (6 atoms, 640 k-points, 3,724-point k-mesh for the density of states): 23 s on 16 vCPUs (AMD EPYC)."]}}